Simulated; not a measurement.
{"title": "Selective deposition: binding and first reactions of Mo(CO)₆ [hexacarbonylmolybdenum] on Si₀.₅Ge₀.₅(100), with OH on each dimer's Si and H on its Ge, on alternate sides of the row", "notation": "A star marks what is bound to the surface. CO is carbonyl.", "series": [{"series": "Selective deposition: Mo(CO)₆ [hexacarbonylmolybdenum] on each surface", "what_changes": "the surface"}, {"series": "Selective deposition: each precursor on Si₀.₅Ge₀.₅(100), with OH on each dimer's Si and H on its Ge, on alternate sides of the row", "what_changes": "the precursor"}], "method": {"slab": "The slab was cut from the bulk crystal, with 7 atomic layers and an H-capped back. The lowest 2 layers and their H are held. The best arrangements from annealing with the learned potential PET-MAD-S were at most 0.01 eV lower in DFT. For this record DFT relaxed all but the 32 held atoms of the slab's 84 (Ge₂₈Si₂₈H₂₄O₄), in a periodic cell of 11.07 by 11.07 Å at 90° (1.22 nm²) that is 32.5 Å high.", "dft": "Plane-wave PAW DFT, with a cutoff of 540 eV (around which the plane waves fade out), a 2×2 mesh of k-points shifted from Γ by 0.5 and 0.5 of a step, Gaussian smearing of 0.01 eV and a dipole correction. Each gas is one molecule in a box, at the same cutoff. Structures were converged on r²SCAN+rVV10's own forces, to 0.03 eV/Å unless a doubt says otherwise, by our optimiser, in which a learned potential only chooses the next point. Each energy is then a single point with a search for lower electronic states, magnetic ones included. The values in HSE06-D3(BJ), optB88-vdW, rev-vdW-DF2 and ωB97M-V are such single points on r²SCAN+rVV10's structures, and not those methods' own minima or saddles.", "search_for_poses": "Poses of the whole molecule were proposed by the learned potential PET-MAD-S 1.6.0 and another learned potential, from 240 starts and by brief heating. DFT relaxed 7 of the lowest. The bound state is the lowest that stayed whole, of those and of the reactions' own starts, and a lower one may exist.", "search_for_reactions": "The sorts of reaction were chosen by rule, from the molecule's groups and the face's sites. Each was searched with the potential PET-MAD (PET-MAD-S 1.6, learned from r²SCAN without spin), with D3(BJ) added, from many docked starts at a few sites of each kind and from the lowest poses, by climbing from half-made bonds and by driving them. A second search with a learned potential proposed further paths. DFT followed the likeliest paths of the likeliest sorts, going by their tops and by how firmly their products are held. A product is its own path's, and a lower one may lie at another site. A saddle has a negative curvature in DFT, and was followed down on both sides. No barrier was searched for between the gas, the bound state and a path's own start. A lower path, or another reaction altogether, may exist.", "warnings": "The optimiser's points go through the program's interface for dynamics, which can warn of a trajectory's energy whenever the search jumps to an unrelated structure. A real change of electronic state at a given structure shows against its single point, and is then listed as a doubt.", "states": "All of these are r²SCAN+rVV10's, unless a key names another method. An atom's number is its place in the cell, and a bonded neighbour is any atom within about 1.3 times the sum of the covalent radii, which at a saddle can be a mere contact. Energies count from the surface before the step, with any arriving gas far away. An imaginary wavenumber is from DFT's curvature along a direction that the optimiser's model gave, so its size is a lower limit. Bader's charges are left out where their basins were doubtful, and on a slab with covalent bonds between like atoms, where their signs can mislead. Löwdin's are on another scale, and are too positive by the electrons that their orbitals miss, as their mean shows. A slab's gap and edges are those of the whole thin slab at its k-points, surface states and underside included, so they aren't the material's own. Those points omit Γ, so they can overstate even the slab's gap, and serve only to compare states. Where a molecule has no bound empty level, its LUMO is a state of its box. The dipole is the whole cell's, and is positive where its positive end is on top. Lists of vibrations hold the other atoms still, and so can give a smaller imaginary one. Positions are those of the molecule and the atoms that hold it, with the vacuum along +z."}, "known_errors": ["This method's transition states missed our check against measurements: r²SCAN+rVV10 put 18 of 19, mostly of small molecules on silicon and metals, lower against the gas than experiments do, and was off by 0.38 eV on average (76% of their mean size, or 3.7 decades in a rate at 250 °C), and rev-vdW-DF2 by 0.30 eV (59%). A second check judged r²SCAN+rVV10's mean errors by pass marks that we fixed beforehand. Its measurements are mostly of small molecules, and its desorptions mostly of weakly bound ones, near 200 K. The 55 free-energy barriers to desorption from metals were 22% off, mostly too high, which passes, but is no better than guessing one value for all (rev-vdW-DF2 was 30% off, mostly too low, and misses). Without Au and Ag r²SCAN+rVV10's error is 32%, which would miss. The 31 on bare oxides and graphite were 18% off, which passes (rev-vdW-DF2 was 29% off, and misses). The 20 prefactors of desorption were 1.5 decades off, mostly too high, which only just passes, but is no better than guessing one value for all. The 16 free-energy barriers to a first reaction on metals were 26% off, mostly too low, which misses (rev-vdW-DF2 was 26% off, mostly too low, and misses). The 14 free-energy barriers to a layer's decomposition on metals were 51% off, mostly too high, which misses, and is no better than guessing one value for all (rev-vdW-DF2 was 50% off, and misses). The worst was four times too high, in a perfect layer that left its fragments no free site, and 3 more layers gave no value. The 10 chances that a precursor reacts at a collision were 4.2 decades off, too high in 8, which misses, and is no better than guessing one value for all (rev-vdW-DF2 was 4.0 decades off, too high in 8, and misses). About half of those references are our estimates from the dose that saturates a face, whereas the calculation is for its best site. The 12 chances that H₂ or CH₄ reacts at a collision with a metal were 1.6 decades off, too high in 12, which passes (rev-vdW-DF2 was 1.0 decades off, too high in 10, and passes). The 43 full layers' densities were 27% off, which misses. On metals the outcome was right for 42 of 43 molecules that react on heating, and 18 of 27 that leave whole, which misses. Another 5 of its slowest cases hadn't ended. No rate was checked for a precursor of Mo, Ru or Hf, on a native oxide, or for any precursor on a layer.", "In r²SCAN+rVV10, 39 bound states moved by 0.02 eV on average (1% of the binding), and by 0.2 eV at most. The tops of 34 fastest reactions moved by 0.11 eV (11% of the barrier): four were lower by 0.1 to 0.5 eV, and three were higher, the worst by 0.8 and 1.2 eV. Once a slower reaction's top fell by 0.5 eV, which made it the fastest. Both searches share their potentials and their rules for sites, so they can miss the same path.", "Outside the rates, energies are electronic ones, extrapolated to no smearing, with no zero-point, thermal or entropy terms and no spin–orbit coupling. They hold for this slab and coverage, and the slab's size wasn't varied for this case.", "The face is one ideal slab, without steps, defects or impurities other than any that its description names, and it carries one such molecule in each cell.", "These are calculated steps on ideal slabs, and no forecast of whether or where a film grows, even where the methods agree. A rule that we built on such steps called 22 of 50 published cases of selective deposition rightly (44%), where always saying “no selectivity” gets 25."], "doubts": ["The alloy is one random arrangement, with each layer half Ge and every dimer Si–Ge, whereas Ge gathers at a real face."], "binding": {"value": {"quantity": "adsorption energy, which is negative where it binds. With its sign turned it's the barrier to desorption, if none lies in the way of adsorption", "eV": {"r²SCAN+rVV10": -0.62, "HSE06-D3(BJ)": -0.69, "optB88-vdW": -0.7, "rev-vdW-DF2": -0.49, "ωB97M-V": -0.68}, "agreement": "The slab's 5 methods with dispersion agree on the sign, and span 0.21 eV, or 34% of r²SCAN+rVV10's value."}, "relaxed_poses_above_the_lowest_in_r²SCAN+rVV10_eV": "0.00, 0.01, 0.02, 0.04, 0.04, 0.04, 0.08. These are the relaxations' own energies, before any search for a lower magnetic state.", "held_by": "2 hydrogen bonds between its O and the face's H", "shortest_distances_Å": {"its O to the face's H": 2.26}, "states": {"the surface alone": {"bonded_neighbours_Å": {"Ge46": "Si53 2.39, Ge38 2.44, Ge54 2.44, Ge33 2.45", "H83": "O82 0.96"}, "loewdin_charges_e": {"Ge46": -0.06, "H83": 0.43, "mean of all atoms": 0.04}, "gap_eV": {"r²SCAN+rVV10": 1.48, "HSE06-D3(BJ)": 1.89}, "band_edges_from_the_vacuum_eV": {"r²SCAN+rVV10": {"highest_filled": -4.72, "lowest_empty": -3.24}, "HSE06-D3(BJ)": {"highest_filled": -4.98, "lowest_empty": -3.09}}, "dipole_e_Å": 0.23}, "the free molecule": {"bonded_neighbours_Å": {"Mo85": "C94 2.05, C86 2.05, C92 2.05, C90 2.05, C88 2.05, C96 2.05", "O87": "C86 1.14", "O89": "C88 1.14"}, "loewdin_charges_e": {"Mo85": 0.33, "O87": -0.14, "O89": -0.14, "mean of all atoms": 0.07}, "homo_lumo_gap_eV": {"r²SCAN+rVV10": 3.91, "HSE06-D3(BJ)": 4.64}}, "the bound molecule": {"bonded_neighbours_Å": {"Ge46": "Si53 2.39, Ge38 2.44, Ge54 2.44, Ge33 2.46", "H83": "O82 0.96", "Mo85": "C88 2.04, C92 2.05, C86 2.05, C96 2.06, C94 2.06, C90 2.06", "O87": "C86 1.14", "O89": "C88 1.15"}, "loewdin_charges_e": {"Ge46": -0.02, "H83": 0.42, "Mo85": 0.35, "O87": -0.14, "O89": -0.17, "mean of all atoms": 0.04}, "gap_eV": {"r²SCAN+rVV10": 1.5, "HSE06-D3(BJ)": 1.91}, "dipole_e_Å": 0.17}}, "vibrations": {"method": "r²SCAN+rVV10, harmonic, with imaginary wavenumbers written as negative", "moving_atoms": "C6MoO6", "zero_point_energy_less_the_reactants_eV": 0.02, "wavenumbers_per_cm": [2159, 2067, 2060, 2052, 2015, 2006, 623, 617, 614, 529, 527, 525, 484, 483, 482, 428, 412, 410, 392, 389, 387, 343, 342, 341, 143, 103, 95, 90, 83, 77, 67, 64, 63, 47, 39, 36, 23, 20, 14]}, "positions_Å": "Ge33 2.73 5.50 12.63; Ge38 -0.02 8.32 12.38; Ge46 1.29 6.99 13.96; Si53 -0.54 6.04 15.15; Ge54 2.25 8.91 15.14; O82 -0.04 0.01 16.60; H83 0.48 0.64 17.09; Mo85 3.02 4.48 19.35; C86 2.85 5.22 17.45; O87 2.78 5.64 16.39; C88 1.62 3.06 18.91; O89 0.84 2.27 18.63; C90 1.52 5.76 19.95; O91 0.68 6.46 20.27; C92 4.50 3.24 18.69; O93 5.33 2.55 18.29; C94 4.46 5.92 19.67; O95 5.27 6.71 19.80; C96 3.23 3.76 21.27; O97 3.34 3.36 22.33"}, "reactions": [{"sort": "loss of its CO to the gas", "equation": "Mo(CO)₆ → Mo(CO)₅* + CO", "reacting_bonds": {"where_the_path's_search_began": "at an OH bonded to one Si", "bonds_to_form": ["Mo85–O73"], "bonds_to_break": ["Mo85–C90"]}, "outcome": "One saddle was found on the path.", "values": [{"quantity": "barrier, from the bound molecule to the highest saddle", "eV": {"r²SCAN+rVV10": 1.28, "HSE06-D3(BJ)": 1.31, "optB88-vdW": 1.23, "rev-vdW-DF2": 1.23, "ωB97M-V": 1.34}, "agreement": "The slab's 5 methods with dispersion span 0.11 eV, or 9% of r²SCAN+rVV10's value."}, {"quantity": "energy of the highest saddle, from the reactants apart", "eV": {"r²SCAN+rVV10": 0.67, "HSE06-D3(BJ)": 0.62, "optB88-vdW": 0.53, "rev-vdW-DF2": 0.74, "ωB97M-V": 0.66}, "agreement": "The slab's 5 methods with dispersion agree on the sign, and span 0.21 eV, or 31% of r²SCAN+rVV10's value."}, {"quantity": "reaction energy with all the products on the surface, from the reactants apart", "eV": {"r²SCAN+rVV10": 0.17, "HSE06-D3(BJ)": 0.04, "optB88-vdW": 0.03, "rev-vdW-DF2": 0.26, "ωB97M-V": 0.08}, "agreement": "The slab's 5 methods with dispersion agree on the sign, and span 0.23 eV, or 135% of r²SCAN+rVV10's value."}, {"quantity": "reaction energy with the by-product in the gas, from the reactants apart", "eV": {"r²SCAN+rVV10": 0.42, "HSE06-D3(BJ)": 0.29, "optB88-vdW": 0.3, "rev-vdW-DF2": 0.48, "ωB97M-V": 0.28}, "agreement": "The slab's 5 methods with dispersion agree on the sign, and span 0.20 eV, or 48% of r²SCAN+rVV10's value."}, {"quantity": "desorption energy of the by-product, which includes the surface's relaxation afterwards, with no barrier searched for", "eV": {"r²SCAN+rVV10": 0.26, "HSE06-D3(BJ)": 0.26, "optB88-vdW": 0.27, "rev-vdW-DF2": 0.21, "ωB97M-V": 0.2}, "agreement": "The slab's 5 methods with dispersion agree on the sign, and span 0.07 eV, or 27% of r²SCAN+rVV10's value."}], "states": [{"state": "the path's start", "is": "a minimum", "energy_eV": -0.57, "lengths_Å": {"Mo85–O73": 3.94, "Mo85–C90": 2.06}, "bonded_neighbours_Å": {"O73": "H74 0.96, Si49 1.67", "Mo85": "C96 2.04, C88 2.04, C92 2.05, C90 2.06, C94 2.06, C86 2.06", "C90": "O91 1.14, Mo85 2.06"}, "loewdin_charges_e": {"O73": -0.75, "Mo85": 0.35, "C90": 0.25, "mean of all atoms": 0.04}, "gap_eV": {"r²SCAN+rVV10": 1.49, "HSE06-D3(BJ)": 1.9}, "dipole_e_Å": 0.27}, {"state": "the saddle", "is": "a saddle", "energy_eV": 0.67, "lengths_Å": {"Mo85–O73": 2.69, "Mo85–C90": 2.73}, "angles_deg": {"C90–Mo85–O73": 63}, "imaginary_wavenumber_per_cm": 117, "bonded_neighbours_Å": {"O73": "H74 0.97, Si49 1.68", "Mo85": "C92 1.94, C96 2.03, C88 2.04, C94 2.05, C86 2.06", "C90": "O91 1.13"}, "loewdin_charges_e": {"O73": -0.73, "Mo85": 0.41, "C90": 0.2, "mean of all atoms": 0.04}, "gap_eV": {"r²SCAN+rVV10": 1.48, "HSE06-D3(BJ)": 1.89}, "dipole_e_Å": -0.15}, {"state": "the path's end", "is": "a minimum", "energy_eV": 0.17, "lengths_Å": {"Mo85–O73": 2.3, "Mo85–C90": 3.76}, "bonded_neighbours_Å": {"O73": "H74 0.98, Si49 1.70, Mo85 2.30", "Mo85": "C92 1.96, C96 2.02, C88 2.02, C94 2.06, C86 2.07, O73 2.30", "C90": "O91 1.12"}, "loewdin_charges_e": {"O73": -0.71, "Mo85": 0.41, "C90": 0.25, "mean of all atoms": 0.04}, "gap_eV": {"r²SCAN+rVV10": 1.45, "HSE06-D3(BJ)": 1.87}, "dipole_e_Å": -0.33}, {"state": "the surface after the step", "is": "a minimum", "lengths_Å": {"Mo85–O73": 2.29}, "bonded_neighbours_Å": {"O73": "H74 0.97, Si49 1.71, Mo85 2.29", "Mo85": "C92 1.96, C96 2.02, C88 2.02, C94 2.06, C86 2.07, O73 2.29"}, "loewdin_charges_e": {"O73": -0.7, "Mo85": 0.4, "mean of all atoms": 0.04}, "gap_eV": {"r²SCAN+rVV10": 1.44, "HSE06-D3(BJ)": 1.86}, "band_edges_from_the_vacuum_eV": {"r²SCAN+rVV10": {"highest_filled": -5.62, "lowest_empty": -4.17}, "HSE06-D3(BJ)": {"highest_filled": -5.87, "lowest_empty": -4.01}}, "dipole_e_Å": -0.39}, {"state": "the leaving gas", "is": "a molecule of CO", "bonded_neighbours_Å": {"C90": "O91 1.13"}, "loewdin_charges_e": {"C90": 0.27, "mean of all atoms": 0.09}, "homo_lumo_gap_eV": {"r²SCAN+rVV10": 7.82, "HSE06-D3(BJ)": 9.19}}], "vibrations_at_its_top": {"method": "r²SCAN+rVV10, harmonic, with imaginary wavenumbers written as negative", "moving_atoms": "C6H2MoO6", "zero_point_energy_less_the_reactants_eV": -0.01, "wavenumbers_per_cm": [3698, 3690, 2145, 2101, 2051, 2005, 1995, 1981, 849, 845, 639, 611, 607, 560, 549, 543, 497, 479, 432, 414, 400, 389, 381, 377, 342, 337, 304, 266, 219, 116, 107, 97, 92, 87, 83, 78, 71, 64, 60, 55, 37, 19, 14, 9, -114]}, "positions_Å": {"the saddle": "Si49 6.10 5.11 15.08; O73 5.80 5.74 16.61; H74 6.28 6.55 16.82; Mo85 4.82 5.34 19.09; C86 6.35 5.31 20.48; O87 7.14 5.25 21.30; C88 5.42 3.50 18.45; O89 5.65 2.41 18.18; C90 6.36 7.56 18.69; O91 6.71 8.42 19.33; C92 3.76 4.40 20.41; O93 3.12 3.83 21.18; C94 3.96 7.01 19.92; O95 3.39 7.85 20.46; C96 3.27 5.27 17.79; O97 2.37 5.19 17.07", "the surface after the step": "Si49 6.10 5.12 15.05; O73 5.83 5.85 16.57; H74 6.24 6.72 16.63; Mo85 5.13 5.15 18.64; C86 7.05 5.35 19.37; O87 8.09 5.43 19.83; C88 5.50 3.19 18.33; O89 5.69 2.05 18.28; C92 4.54 4.62 20.43; O93 4.19 4.30 21.48; C94 4.69 7.10 19.16; O95 4.41 8.14 19.52; C96 3.22 4.92 18.04; O97 2.10 4.78 17.79"}}], "rates": {"about": "Rates are by transition-state theory, from each named method's energies on r²SCAN+rVV10's structures, with a value for each temperature. The spread is the range of the methods' logarithms. rev-vdW-DF2 and optB88-vdW are close kin, so their agreement shows little. Gases are ideal, with their translation, rigid rotation, symmetry number and spin. Calculated vibrations are r²SCAN+rVV10's harmonic ones, of the whole molecule and of the surface's light atoms that it engages. A small imaginary one counts as real, and any under 50 cm⁻¹ is raised to that. Every site is taken to cover 0.2 nm², to match the calculated one, to ignore its neighbours and to trap each molecule that strikes it while it's empty. Desorption follows from that by detailed balance. “At once” marks a constant over kT/h, about 10¹³ s⁻¹, where this theory fails and no spread is given. A reaction's rate is how fast an unreacted site is converted for good, if that were its only reaction. A product can fall back until its by-product leaves, or until a further step uses it up, which is assumed to take a second. Only the time that a site spends unreacted is counted, so a rate can exceed that step's. The rate includes the wait for a molecule, so it can't exceed the collisions, and methods that all reach that limit may still differ on the barrier. Tunnelling, other conformers and a weakly bound molecule's free gliding are left out, so the spread isn't the whole error. These are single steps on an ideal face, and not rates of growth.", "celsius": [150, 250, 350, 450], "gas_pressure_Pa": 10, "log10_collisions_with_a_site_per_second": [4.2, 4.2, 4.1, 4.1], "the_whole_molecule": {"vibrations": "calculated", "entropy_of_adsorption_J_per_mol_K_at_250_C_and_1_bar": -173, "desorption": {"log10_prefactor_per_second_at_250_C": 17.0, "arrhenius_activation_energy_eV_at_250_C": {"r²SCAN+rVV10": 0.51, "optB88-vdW": 0.59, "HSE06-D3(BJ)": 0.58, "ωB97M-V": 0.57}, "log10_rate_constant_per_second": {"r²SCAN+rVV10": [10.9, 12.1, 12.8, "at once"], "rev-vdW-DF2": [12.4, "at once", "at once", "at once"], "optB88-vdW": [9.9, 11.3, 12.2, 12.8], "HSE06-D3(BJ)": [10.0, 11.4, 12.3, 12.9], "ωB97M-V": [10.1, 11.5, 12.3, 12.9], "spread": [2.5, null, null, null]}}, "log10_share_of_sites_taken_if_it_did_not_react": {"r²SCAN+rVV10": [-6.7, -7.9, -8.7, -9.3], "rev-vdW-DF2": [-8.2, -9.1, -9.7, -10.2], "optB88-vdW": [-5.7, -7.1, -8.0, -8.7], "HSE06-D3(BJ)": [-5.8, -7.2, -8.2, -8.8], "ωB97M-V": [-6.0, -7.3, -8.2, -8.9], "spread": [2.5, 2.0, 1.7, 1.5]}}, "reactions": [{"equation": "Mo(CO)₆ → Mo(CO)₅* + CO", "vibrations": "calculated", "over_its_transition_state_from_the_bound_molecule": {"log10_prefactor_per_second_at_250_C": 12.7, "arrhenius_activation_energy_eV_at_250_C": {"r²SCAN+rVV10": 1.28, "rev-vdW-DF2": 1.23, "optB88-vdW": 1.23, "HSE06-D3(BJ)": 1.3, "ωB97M-V": 1.34}, "log10_rate_constant_per_second": {"r²SCAN+rVV10": [-2.5, 0.4, 2.4, 3.8], "rev-vdW-DF2": [-1.9, 0.9, 2.8, 4.1], "optB88-vdW": [-1.9, 0.9, 2.8, 4.2], "HSE06-D3(BJ)": [-2.8, 0.2, 2.2, 3.6], "ωB97M-V": [-3.2, -0.2, 1.9, 3.4], "spread": [1.3, 1.1, 0.9, 0.8]}}, "log10_reverse_rate_constant_per_second": {"r²SCAN+rVV10": [7.2, 8.3, 9.1, 9.6], "rev-vdW-DF2": [7.4, 8.5, 9.3, 9.8], "optB88-vdW": [7.2, 8.3, 9.1, 9.6], "HSE06-D3(BJ)": [6.2, 7.5, 8.4, 9.1], "ωB97M-V": [6.1, 7.5, 8.4, 9.0], "spread": [1.3, 1.0, 0.9, 0.8]}, "desorption_of_its_by_product": "at once", "log10_chance_that_a_colliding_molecule_reacts_before_it_leaves": {"r²SCAN+rVV10": [-13.4, -11.7, -10.5, -9.6], "rev-vdW-DF2": [-14.3, -12.4, -11.1, -10.1], "optB88-vdW": [-11.8, -10.4, -9.4, -8.6], "HSE06-D3(BJ)": [-12.8, -11.2, -10.1, -9.2], "ωB97M-V": [-13.4, -11.7, -10.5, -9.6], "spread": [2.5, 2.0, 1.7, 1.5]}, "log10_rate_per_site_per_second": {"r²SCAN+rVV10": [-9.2, -7.5, -6.4, -5.5], "rev-vdW-DF2": [-10.1, -8.2, -7.0, -6.0], "optB88-vdW": [-7.6, -6.2, -5.3, -4.5], "HSE06-D3(BJ)": [-8.6, -7.0, -6.0, -5.1], "ωB97M-V": [-9.2, -7.5, -6.3, -5.5], "spread": [2.5, 2.0, 1.7, 1.5]}}]}, "run_times": ["placing of the adsorbate's starts, by geometry alone: 3 s on 4 vCPUs (Intel Xeon).", "relaxations with a learned potential, and not DFT, 2 runs (97 atoms): 3 to 67 s each on one shared H100.", "anneals by molecular dynamics, and relaxations with a learned potential, and not DFT, 2 runs (95 to 97 atoms): 33 to 63 s each on one shared H100.", "search for poses with the learned potential PET-MAD-S 1.6.0 and D3 (97 atoms): 1,110 s on 16 vCPUs (Intel Xeon).", "r²SCAN+rVV10 relaxation, with the learned potential PET-MAD choosing the steps, 11 runs (84 to 97 atoms): 70 to 488 s each on 16 vCPUs (AMD EPYC, Intel Xeon).", "r²SCAN+rVV10 single point, with a search for lower electronic states, 8 runs (84 to 97 atoms): 123 to 629 s each on 16 vCPUs (AMD EPYC, Intel Xeon).", "r²SCAN+rVV10 relaxation of a molecule in the DFT code, with the learned potential PET-MAD choosing the steps, 2 runs (2 to 13 atoms): 21 to 85 s each on 8 vCPUs (AMD EPYC, Intel Xeon).", "r²SCAN+rVV10 single point of a molecule in the DFT code, with a search for lower electronic states, 2 runs (2 to 13 atoms): 28 to 46 s each on 8 vCPUs (AMD EPYC, Intel Xeon).", "search for the step's paths with the learned potential PET-MAD and D3(BJ) (97 atoms): 3,660 s on 16 vCPUs (AMD EPYC).", "first guesses at the step's saddles with the learned potential PET-MAD and D3(BJ) (97 atoms): 294 s on 16 vCPUs (Intel Xeon).", "searches for saddles and their ends with a learned potential, and not DFT, 3 runs (97 atoms): 35 to 165 s each on one shared H100.", "turning groups about their bonds, with no energies: 2 s on 4 vCPUs (Intel Xeon).", "checks of the proposed structures with the learned potential PET-MAD and D3(BJ) (97 atoms): 105 s on 8 vCPUs (AMD EPYC).", "r²SCAN+rVV10 search for saddles and their ends in the DFT code, with the learned potential PET-MAD choosing the steps (97 atoms): 2,814 s on 32 vCPUs (AMD EPYC).", "rev-vdW-DF2 single point of a molecule in the DFT code, with a search for lower electronic states, 2 runs (2 to 13 atoms): 10 to 25 s each on 8 vCPUs (AMD EPYC).", "optB88-vdW single point of a molecule in the DFT code, with a search for lower electronic states, 2 runs (2 to 13 atoms): 11 to 25 s each on 8 vCPUs (AMD EPYC).", "HSE06-D3(BJ) single point of a molecule in the DFT code, with a search for lower electronic states (13 atoms): 9 s on one H200.", "ωB97M-V single point of a molecule in the DFT code, with a search for lower electronic states (13 atoms): 17 s on one H200.", "HSE06-D3(BJ) single point of a molecule in the DFT code, with a search for lower electronic states (2 atoms): 10 s on 8 vCPUs (AMD EPYC).", "ωB97M-V single point of a molecule in the DFT code, with a search for lower electronic states (2 atoms): 24 s on 8 vCPUs (AMD EPYC).", "rev-vdW-DF2 single point, with a search for lower electronic states, 2 runs (84 to 97 atoms): 152 to 214 s each on 16 vCPUs (AMD EPYC, Intel Xeon).", "optB88-vdW single point, with a search for lower electronic states, 2 runs (84 to 97 atoms): 64 to 206 s each on 16 vCPUs (AMD EPYC).", "HSE06-D3(BJ) single point, with a search for lower electronic states, 2 runs (84 to 97 atoms): 632 to 643 s each on 16 vCPUs (AMD EPYC, Intel Xeon).", "ωB97M-V single point, with a search for lower electronic states (84 atoms): 3,094 s on 16 vCPUs (Intel Xeon).", "rev-vdW-DF2 single points on 4 structures in the DFT code, with a search for lower electronic states (97 atoms): 1,047 s on 16 vCPUs (Intel Xeon).", "optB88-vdW single points on 4 structures in the DFT code, with a search for lower electronic states (97 atoms): 334 s on 16 vCPUs (AMD EPYC).", "HSE06-D3(BJ) single points on 4 structures in the DFT code, with a search for lower electronic states (97 atoms): 6,150 s on 16 vCPUs (Intel Xeon).", "a run of the DFT code that needed more memory, 2 runs (95 to 97 atoms): 1,471 to 2,652 s each on 16 vCPUs (AMD EPYC, Intel Xeon).", "ωB97M-V single points on 4 structures in the DFT code, with a search for lower electronic states (97 atoms): 6,418 s on 32 vCPUs (AMD EPYC).", "r²SCAN+rVV10 force constants by finite differences in the DFT code, 9 runs (84 to 97 atoms): 402 to 2,284 s each on 16 vCPUs (AMD EPYC, Intel Xeon).", "r²SCAN+rVV10 force constants by finite differences in the DFT code, 2 runs (2 to 13 atoms): 38 to 432 s each on 8 vCPUs (AMD EPYC, Intel Xeon).", "ωB97M-V single point, with a search for lower electronic states (97 atoms): 2,116 s on 32 vCPUs (Intel Xeon)."]}